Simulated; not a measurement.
{"formula": "YHfPt", "space_group": "P4/nmm", "property": "optical response and colour of a metal", "method": {"name": "r²SCAN", "program": "dft", "known_error": "In our tests on 21 metals, its reflectance near 633 nm missed the measured one by 4 percentage points in the median, but by 19 to 28 in copper, TiN and AuAl₂, and in an earlier test by 38 in VN."}, "notes": ["The spectrum is that of independent particles, without local fields or spin–orbit coupling. The free electrons' damping isn't calculated, but taken as 0.1 eV. The transitions between bands are smeared by 0.1 eV, and their lifetimes, which would smooth peaks and dips, are left out.", "A reflectance is a flat surface's at normal incidence, and the colour is that of its mirror reflection in daylight. They and ε are means over polarisations. The film is free-standing and has that mean ε, and the sunlight is AM1.5G. The sphere is far smaller than the wavelength, and a value for a range is a mean over photon energy. The dip is the lowest clear local minimum from 390 to 750 nm, and its place is only rough.", "The lowest plasmon is taken as the first energy at which ε₁ rises through zero with an ε₂ under 2, or under 5 if that zero is sharp. The strongest peak of energy loss can lie far higher. Over 8 eV ε₁ often grazes zero, so the plasmon can be many eV wide, and another zero could have counted. Its energy hasn't been tested against measurement."], "caution": "The crystal's structure or ground state is in some doubt; see the notes after the results.", "values": {"unscreened_plasma_energy_of_free_electrons_eV": 3.34, "least_unscreened_plasma_energy_over_polarisations_eV": 2.99, "polarisation_of_plasmon_and_onset": "across c", "lowest_plasmon_eV": 12.65, "interband_onset_eV": null, "reflectance_percent": {"450 nm": 40, "550 nm": 43, "633 nm": 54, "650 nm": 53}, "permittivity_at_633_nm": {"ε1": -0.87, "ε2": 19}, "dip_in_reflectance": {"wavelength_nm": 390, "reflectance_percent": 30}, "interband_ε2": {"0.5 eV": 37, "0.75 eV": 17, "1 eV": 14, "1.25 eV": 15, "1.5 eV": 17, "2 eV": 18, "3 eV": 6.9, "5 eV": 10}, "plasmonic_quality_−ε1/ε2_at_633_nm": 0.05, "colour_CIELAB": {"L*": 74, "a*": 4, "b*": 7, "C*": 8}, "sunlight_absorbed_by_an_opaque_piece_percent": 52, "daylight_through_a_10_nm_film_percent": 32, "width_of_hyperbolic_range_eV": 0.0, "absorption_of_a_small_sphere_in_water_um2_per_um3": {"400 to 700 nm": 20, "700 to 1350 nm": 6.3}, "mean_interband_ε2_from_800_to_2500_nm": 18}, "structure": {"origin_choice": 2, "cell": {"a": 4.597, "c": 6.754}, "sites": [["Y", "2c", 0.25, 0.25, 0.3723], ["Hf", "2a", 0.75, 0.25, 0], ["Pt", "2c", 0.25, 0.25, 0.793]], "relaxed_in": "r²SCAN", "starting_structure": "a calculated one from the Alexandria database"}, "ground_state": {"method": "r²SCAN", "program": "dft", "energy_above_hull_meV_per_atom": 36, "magnetic_order": "none"}, "notes_on_the_results": {"notes": ["The free electrons' plasma energy is 3.34 eV (3.5 across c and 3.0 along c). The plasmon is given for light polarised across c, where the crystal conducts best. That polarisation's ε₁ first rises through zero at 0.97 eV, but with an ε₂ of 14 that is too damped to count as a plasmon. The lowest zero that is sharp, or has little loss, is the plasmon at 12.65 eV.", "Up to 8 eV, the mean ε₂ of the transitions between bands has local peaks of 21 at 1.8 eV, 10 at 3.9 eV and 11 at 5.4 eV. For light polarised across c, the ε₂ of the transitions between bands is already over 1 at 0.3 eV, the lowest energy that is looked at, so no onset is given. A clear window, in which it stays under 1 just above the plasmon, is looked for only where the plasmon lies under 5 eV.", "At 633 nm, depending on the polarisation, it reflects 52% across c and 58% along c, a contrast of 6 points.", "Between 0.5 and 5 eV, a small sphere of it in water absorbs with its most prominent peak at 4.40 eV, where its cross-section for each volume is 42 μm² per μm³ and ε is 1.6 + 7.5i for the polarisation that absorbs most. The sphere's plasmon needs ε₁ near −3.5 and a small ε₂.", "From 2.19 eV to 3.05 eV, ε₁ is negative for one polarisation and positive for another, and that is the widest of several such stretches. But to count as hyperbolic it has to be larger in size than ε₂ in both, and no such range is 0.05 eV wide. Within that stretch it comes nearest at 2.83 eV, where ε is 3.1 + 7.7i across c and −3.1 + 7.7i along c.", "The remaining notes are on the crystal's structure and ground state.", "The crystal lies 36 meV per atom above another structure of this formula, one built by analogy with a form of YPtAl, in space group Pnma."]}, "run_times": {"this_property": ["r²SCAN single point with independent-particle optics (6 atoms, 392 k-points, 196-point k-mesh for the optics, 127 bands, k·p interpolation between the k-points): 51 s on 4 vCPUs (AMD EPYC)."]}}